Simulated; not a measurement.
{"material": "Ti₂N on CdS(10-10)", "family": "metallic compounds on III–V and II–VI semiconductors", "design": {"semiconductor": "CdS", "face": "(10-10)", "contact": "Ti2N"}, "name": "Ti₂N on CdS(10-10)", "semiconductor": "CdS", "semiconductor_face": "(10-10)", "contact": "Ti2N", "contact_structure": "relaxed from COD 1100031", "contact_space_group": "P4_2/mnm", "spin": "none, so any magnetic order is left out", "terminating_element": null, "segregated_element": null, "method": "Periodic cells of alternating semiconductor and contact, each with two interfaces and its own orientation of the contact, which takes the strain. The learned potential PET-MAD chose each cell's endings and arrangement. Our DFT code then relaxed all but the semiconductor's middle in r²SCAN (PAW, 480 eV). A barrier joins r²SCAN's Fermi level to the bulk's HSE06 band edges through the electrostatic potential in that middle, with spin–orbit coupling in the valence edge. It and the interface energy are means of the cell's two interfaces. The interface energy is against the bulk semiconductor and the strained contact, whose strain energy is the learned potential's, at the chemical potentials given, which are in the middle of any range that is left free, and against the pure element for any added atoms. That with no reservoir has each cell at the potentials that favour it least, of those that the two crystals allow. A relaxation has settled once its forces are under 0.12 eV/Å and the next step promises under 0.03 eV, or once they are under 0.35 eV/Å and two steps have gained under 0.03 eV.", "check_against_measurements": {"summary": "This method failed its comparison with measurements on such contacts. Against 47 published barriers of cleanly laid contacts on III–V crystals, nearly all pure metals and two on an antimony-covered face, it was 0.30 eV off (root mean square), and 0.19 eV too low on average. The difference between two contacts on one crystal was 0.22 eV off, which is worse than the 0.17 eV of predicting none, though the difference between two semiconductors under one metal did beat that. These compounds, the ordered alloys and interface energies are unchecked. So these values are this method's, and aren't known to be a real contact's.", "properties": {}}, "notes": ["every interface is clean and at 0 K; the search lets the outer 3 to 4 Å of each crystal mix, which for a reactive metal can take up most or all of the contact, as that may be only 11 Å thick", "the search is short and can miss the lowest arrangement, and the barriers have no image lowering or band bending", "the k-mesh is shifted to leave out the zone's centre, so states at a band's very edge aren't sampled; a negative barrier means that the Fermi level lies in the band, and its size is rough", "VASP supplied the band edges' small steps from the k-mesh to the true extrema, and the spin–orbit shift", "the comparison with measurements above has no II–VI crystal; in a separate one, electron barriers on ZnS, ZnTe and CdTe were nearly 0.4 eV too low"], "caution": "Some of these results are doubtful; see the notes after them.", "electron_barrier_eV": 0.06, "hole_barrier_eV": 2.1, "hse06_band_gap_eV": 2.16, "interface_energy_J_per_m2": 0.08, "interface_energy_with_no_reservoir_J_per_m2": 1.39, "values_are": "means over the cells", "cells_without_a_result": 0, "barrier_standard_error_eV": 0.2, "barrier_standard_error_is": "from these cells' scatter", "chemical_potentials_against_the_elements_eV": {"Cd": -0.81, "S": -0.81, "Ti": -1.1, "N": -2.2}, "cells": [{"contact_face": "(110)", "contact_strains_percent": [3.5, -2.9], "area_angstrom2": 84.8, "formula": "Cd36N32S43Ti68", "electron_barrier_eV": 0.27, "hole_barrier_eV": 1.9, "interface_energy_J_per_m2": -0.11, "rough_electron_barriers_at_the_semiconductors_upper_and_lower_faces_from_the_field_in_its_middle_eV": [0.21, 0.32], "depth_of_the_deepest_atom_whose_bonding_differs_from_the_bulks_angstrom": 4.1, "k_mesh": [4, 2, 1], "largest_force_eV_per_angstrom": 0.039, "relaxation_settled": true, "thickest_mixed_layer_angstrom": 0.0, "contact_atoms": 100, "contact_atoms_over_3.6_angstrom_from_the_semiconductors": 56, "structure_from_the_learned_potential": {"lattice_angstrom": [[0.0, 6.778, 0.0], [-12.511, 0.0, 0.0], [6.066, -0.406, 38.024]], "species": ["Ti", "Ti", "N", "N", "N", "Ti", "Ti", "Ti", "Ti", "N", "Ti", "Ti", "N", "N", "N", "N", "Ti", "Ti", "Ti", "Ti", "Ti", "Ti", "Ti", "S", "S", "S", "S", "S", "S", "Cd", "Cd", "Cd", "S", "Cd", "S", "S", "Cd", "Cd", "Cd", "S", "Cd", "S", "Cd", "S", "Cd", "S", "Cd", "S", "Cd", "S", "Cd", "S", "Cd", "S", "Cd", "S", "Cd", "S", "Cd", "S", "Cd", "S", "Cd", "S", "Cd", "S", "Cd", "S", "Cd", "S", "Cd", "S", "Cd", "S", "Cd", "S", "Cd", "S", "Cd", "S", "Cd", "S", "Cd", "S", "Cd", "S", "Cd", "S", "S", "Cd", "Cd", "S", "Cd", "Cd", "Cd", "S", "S", "S", "S", "S", "S", "S", "Ti", "Ti", "Ti", "Ti", "Ti", "Ti", "Ti", "N", "N", "Ti", "N", "Ti", "Ti", "N", "N", "N", "Ti", "N", "N", "Ti", "Ti", "Ti", "Ti", "Ti", "Ti", "Ti", "Ti", "Ti", "Ti", "N", "N", "N", "N", "Ti", "Ti", "Ti", "Ti", "N", "N", "N", "N", "Ti", "Ti", "Ti", "Ti", "Ti", "Ti", "Ti", "Ti", "Ti", "Ti", "Ti", "Ti", "N", "N", "N", "N", "Ti", "Ti", "Ti", "Ti", "N", "N", "N", "N", "Ti", "Ti", "Ti", "Ti", "Ti", "Ti", "Ti", "Ti", "Ti", "Ti", "Ti", "Ti"], "cartesian_positions_angstrom": [[-7.207, 6.606, -13.795], [-0.882, 6.634, -13.769], [-11.798, 5.256, -13.768], [-8.709, 5.252, -13.801], [-2.463, 5.248, -13.752], [-4.037, 3.86, -13.754], [-0.867, 3.878, -13.749], [-10.217, 3.899, -13.781], [-4.06, 6.614, -13.748], [-5.63, 5.241, -13.737], [-10.21, 6.631, -13.768], [-7.207, 3.874, -13.766], [-7.129, 1.834, -13.766], [-10.303, 1.887, -13.757], [-4.025, 1.847, -13.74], [-0.895, 1.864, -13.737], [-8.718, 1.872, -12.434], [-11.832, 1.853, -12.299], [-5.601, 1.86, -12.301], [-2.46, 1.846, -12.275], [-11.835, 5.429, -11.791], [-2.452, 5.286, -11.759], [-5.614, 5.14, -11.728], [-7.29, 3.466, -11.275], [-0.753, 3.582, -11.201], [-10.127, 0.263, -11.222], [-4.123, 0.174, -11.193], [-4.005, 3.494, -11.175], [-0.905, 0.257, -11.154], [-9.915, 3.766, -10.542], [-7.445, 0.097, -10.496], [-2.35, 2.354, -9.219], [-10.346, 4.149, -8.022], [-2.198, 0.04, -7.844], [-6.217, 4.069, -7.998], [-2.096, 4.318, -7.642], [-6.317, 6.568, -7.894], [-10.404, 6.562, -7.427], [-8.208, 3.427, -6.648], [-8.322, 0.837, -6.624], [-4.31, 3.389, -6.574], [-4.344, 0.795, -6.618], [-12.445, 3.419, -6.632], [-12.506, 0.84, -6.645], [-4.17, 0.003, -4.214], [-4.17, 4.226, -4.214], [-12.511, 0.003, -4.214], [-12.511, 4.226, -4.214], [-8.341, 0.003, -4.214], [-8.341, 4.226, -4.214], [-6.256, 3.392, -3.01], [-6.256, 0.837, -3.01], [-2.085, 3.392, -3.01], [-2.085, 0.837, -3.01], [-10.426, 3.392, -3.01], [-10.426, 0.837, -3.01], [-2.085, 0.003, -0.602], [-2.085, 4.226, -0.602], [-10.426, 0.003, -0.602], [-10.426, 4.226, -0.602], [-6.256, 0.003, -0.602], [-6.256, 4.226, -0.602], [-4.17, 3.392, 0.602], [-4.17, 0.837, 0.602], [-12.511, 3.392, 0.602], [-12.511, 0.837, 0.602], [-8.341, 3.392, 0.602], [-8.341, 0.837, 0.602], [-12.511, 0.003, 3.01], [-12.511, 4.226, 3.01], [-8.341, 0.003, 3.01], [-8.341, 4.226, 3.01], [-4.17, 0.003, 3.01], [-4.17, 4.226, 3.01], [-2.085, 3.392, 4.214], [-2.085, 0.837, 4.214], [-10.426, 3.392, 4.214], [-10.426, 0.837, 4.214], [-6.256, 3.392, 4.214], [-6.256, 0.837, 4.214], [-10.422, 0.04, 6.579], [-10.404, 4.248, 6.534], [-6.209, 0.027, 6.659], [-6.264, 4.222, 6.649], [-2.118, 0.038, 6.673], [-2.124, 4.218, 6.633], [-4.202, 3.111, 7.456], [-8.34, 0.95, 7.771], [-12.499, 0.884, 7.85], [-12.46, 3.401, 7.836], [-8.41, 3.459, 8.063], [-4.17, 0.72, 8.16], [-12.252, 5.587, 9.37], [-8.51, 5.79, 9.397], [-4.242, 0.413, 10.858], [-4.224, 3.239, 11.331], [-10.438, 6.534, 11.347], [-10.439, 3.158, 11.38], [-1.278, 6.566, 11.384], [-1.152, 3.165, 11.397], [-7.096, 6.548, 11.436], [-7.31, 3.166, 11.454], [-12.066, 1.474, 11.816], [-8.868, 4.82, 12.29], [-12.045, 4.822, 12.286], [-5.796, 4.782, 12.334], [-2.653, 4.806, 12.359], [-4.219, 2.791, 13.797], [-7.334, 2.78, 13.811], [-4.218, 4.84, 13.795], [-12.032, 1.441, 13.793], [-10.405, 0.074, 13.811], [-10.471, 4.829, 13.814], [-10.405, 2.8, 13.824], [-7.324, 0.078, 13.836], [-8.869, 1.43, 13.853], [-7.335, 4.822, 13.838], [-2.7, 1.433, 13.86], [-1.154, 0.078, 13.84], [-5.766, 1.434, 13.872], [-1.08, 4.83, 13.832], [-1.156, 2.798, 13.847], [-4.225, 0.079, 13.914], [-12.029, 4.831, 15.23], [-8.892, 4.825, 15.243], [-5.767, 4.81, 15.246], [-2.671, 4.818, 15.246], [-12.032, 1.44, 15.851], [-2.654, 1.451, 15.922], [-5.776, 1.454, 15.925], [-8.901, 1.439, 15.919], [-10.476, 1.44, 17.305], [-1.072, 1.441, 17.308], [-4.216, 1.448, 17.327], [-7.344, 1.443, 17.328], [-10.467, 3.457, 17.302], [-1.081, 3.457, 17.301], [-4.215, 3.463, 17.316], [-7.342, 3.46, 17.319], [-12.031, 4.833, 17.292], [-2.647, 4.836, 17.301], [-5.779, 4.837, 17.306], [-8.904, 4.833, 17.306], [-10.466, 6.203, 17.304], [-1.081, 6.205, 17.299], [-4.215, 6.208, 17.297], [-7.341, 6.205, 17.312], [-12.029, 1.446, 18.721], [-2.647, 1.447, 18.728], [-5.779, 1.448, 18.738], [-8.909, 1.446, 18.736], [-12.026, 4.835, 19.358], [-2.648, 4.838, 19.353], [-5.782, 4.84, 19.365], [-8.906, 4.836, 19.369], [-10.47, 4.834, 20.795], [-1.072, 4.833, 20.772], [-4.22, 4.838, 20.774], [-7.343, 4.836, 20.797], [-10.468, 0.071, 20.792], [-1.08, 0.07, 20.782], [-4.214, 0.075, 20.787], [-7.342, 0.072, 20.8], [-12.03, 1.447, 20.783], [-2.647, 1.449, 20.778], [-5.778, 1.451, 20.793], [-8.905, 1.449, 20.797], [-10.469, 2.82, 20.794], [-1.08, 2.82, 20.78], [-4.213, 2.825, 20.785], [-7.342, 2.824, 20.796], [-12.035, 4.835, 22.226], [-2.646, 4.84, 22.161], [-5.771, 4.843, 22.221], [-8.909, 4.838, 22.23], [-12.04, 1.447, 22.842], [-2.651, 1.455, 22.823], [-5.765, 1.463, 22.847], [-8.906, 1.454, 22.848]]}, "structure_relaxed_in_r2scan": {"lattice_angstrom": [[0.0, 6.778, 0.0], [-12.511, 0.0, 0.0], [6.057, -0.443, 38.086]], "species": ["Ti", "Ti", "N", "N", "N", "Ti", "Ti", "Ti", "Ti", "N", "Ti", "Ti", "N", "N", "N", "N", "Ti", "Ti", "Ti", "Ti", "Ti", "Ti", "Ti", "S", "S", "S", "S", "S", "S", "Cd", "Cd", "Cd", "S", "Cd", "S", "S", "Cd", "Cd", "Cd", "S", "Cd", "S", "Cd", "S", "Cd", "S", "Cd", "S", "Cd", "S", "Cd", "S", "Cd", "S", "Cd", "S", "Cd", "S", "Cd", "S", "Cd", "S", "Cd", "S", "Cd", "S", "Cd", "S", "Cd", "S", "Cd", "S", "Cd", "S", "Cd", "S", "Cd", "S", "Cd", "S", "Cd", "S", "Cd", "S", "Cd", "S", "Cd", "S", "S", "Cd", "Cd", "S", "Cd", "Cd", "Cd", "S", "S", "S", "S", "S", "S", "S", "Ti", "Ti", "Ti", "Ti", "Ti", "Ti", "Ti", "N", "N", "Ti", "N", "Ti", "Ti", "N", "N", "N", "Ti", "N", "N", "Ti", "Ti", "Ti", "Ti", "Ti", "Ti", "Ti", "Ti", "Ti", "Ti", "N", "N", "N", "N", "Ti", "Ti", "Ti", "Ti", "N", "N", "N", "N", "Ti", "Ti", "Ti", "Ti", "Ti", "Ti", "Ti", "Ti", "Ti", "Ti", "Ti", "Ti", "N", "N", "N", "N", "Ti", "Ti", "Ti", "Ti", "N", "N", "N", "N", "Ti", "Ti", "Ti", "Ti", "Ti", "Ti", "Ti", "Ti", "Ti", "Ti", "Ti", "Ti"], "cartesian_positions_angstrom": [[-7.2, 6.637, -13.834], [-0.896, 6.658, -13.831], [-11.808, 5.3, -13.82], [-8.705, 5.276, -13.865], [-2.453, 5.267, -13.819], [-4.029, 3.895, -13.833], [-0.845, 3.9, -13.812], [-10.223, 3.926, -13.843], [-4.051, 6.65, -13.819], [-5.609, 5.276, -13.792], [-10.188, 6.645, -13.813], [-7.208, 3.92, -13.822], [-7.118, 1.881, -13.831], [-10.295, 1.905, -13.812], [-4.03, 1.887, -13.797], [-0.874, 1.885, -13.784], [-8.702, 1.897, -12.484], [-11.81, 1.875, -12.354], [-5.602, 1.912, -12.373], [-2.454, 1.87, -12.359], [-11.819, 5.45, -11.853], [-2.444, 5.326, -11.836], [-5.629, 5.171, -11.796], [-7.311, 3.516, -11.333], [-0.748, 3.606, -11.248], [-10.107, 0.262, -11.276], [-4.129, 0.207, -11.247], [-3.986, 3.54, -11.214], [-0.915, 0.282, -11.186], [-9.976, 3.678, -10.507], [-7.416, 0.187, -10.494], [-2.352, 2.347, -9.263], [-10.361, 4.121, -7.973], [-2.219, 0.042, -7.832], [-6.227, 4.024, -7.981], [-2.108, 4.313, -7.649], [-6.324, 6.542, -7.942], [-10.418, 6.537, -7.37], [-8.21, 3.397, -6.636], [-8.332, 0.819, -6.616], [-4.294, 3.366, -6.579], [-4.364, 0.787, -6.602], [-12.479, 3.401, -6.629], [-12.514, 0.836, -6.621], [-4.17, 0.003, -4.214], [-4.17, 4.226, -4.214], [-12.511, 0.003, -4.214], [-12.511, 4.226, -4.214], [-8.341, 0.003, -4.214], [-8.341, 4.226, -4.214], [-6.256, 3.392, -3.01], [-6.256, 0.837, -3.01], [-2.085, 3.392, -3.01], [-2.085, 0.837, -3.01], [-10.426, 3.392, -3.01], [-10.426, 0.837, -3.01], [-2.085, 0.003, -0.602], [-2.085, 4.226, -0.602], [-10.426, 0.003, -0.602], [-10.426, 4.226, -0.602], [-6.256, 0.003, -0.602], [-6.256, 4.226, -0.602], [-4.17, 3.392, 0.602], [-4.17, 0.837, 0.602], [-12.511, 3.392, 0.602], [-12.511, 0.837, 0.602], [-8.341, 3.392, 0.602], [-8.341, 0.837, 0.602], [-12.511, 0.003, 3.01], [-12.511, 4.226, 3.01], [-8.341, 0.003, 3.01], [-8.341, 4.226, 3.01], [-4.17, 0.003, 3.01], [-4.17, 4.226, 3.01], [-2.085, 3.392, 4.214], [-2.085, 0.837, 4.214], [-10.426, 3.392, 4.214], [-10.426, 0.837, 4.214], [-6.256, 3.392, 4.214], [-6.256, 0.837, 4.214], [-10.426, 0.035, 6.576], [-10.403, 4.257, 6.535], [-6.208, 0.028, 6.659], [-6.274, 4.23, 6.662], [-2.133, 0.033, 6.668], [-2.132, 4.225, 6.642], [-4.209, 3.151, 7.522], [-8.341, 0.964, 7.744], [-12.509, 0.882, 7.819], [-12.461, 3.394, 7.837], [-8.427, 3.473, 8.085], [-4.176, 0.737, 8.125], [-12.218, 5.598, 9.368], [-8.552, 5.842, 9.408], [-4.24, 0.453, 10.874], [-4.218, 3.286, 11.273], [-10.445, 6.542, 11.346], [-10.457, 3.164, 11.372], [-1.28, 6.568, 11.379], [-1.156, 3.169, 11.385], [-7.061, 6.567, 11.442], [-7.292, 3.139, 11.46], [-12.077, 1.478, 11.815], [-8.816, 4.819, 12.253], [-12.053, 4.831, 12.25], [-5.816, 4.775, 12.305], [-2.668, 4.822, 12.345], [-4.226, 2.782, 13.807], [-7.329, 2.774, 13.858], [-4.231, 4.841, 13.783], [-12.036, 1.452, 13.792], [-10.415, 0.086, 13.834], [-10.461, 4.836, 13.799], [-10.41, 2.798, 13.829], [-7.328, 0.104, 13.869], [-8.876, 1.435, 13.837], [-7.34, 4.833, 13.809], [-2.699, 1.436, 13.833], [-1.147, 0.09, 13.862], [-5.76, 1.431, 13.814], [-1.084, 4.838, 13.822], [-1.158, 2.798, 13.853], [-4.22, 0.098, 13.902], [-12.033, 4.826, 15.215], [-8.897, 4.824, 15.211], [-5.769, 4.815, 15.223], [-2.671, 4.817, 15.226], [-12.035, 1.448, 15.838], [-2.649, 1.453, 15.92], [-5.778, 1.444, 15.916], [-8.913, 1.444, 15.92], [-10.474, 1.444, 17.32], [-1.08, 1.444, 17.318], [-4.22, 1.443, 17.329], [-7.345, 1.442, 17.328], [-10.472, 3.459, 17.302], [-1.079, 3.458, 17.302], [-4.22, 3.46, 17.316], [-7.346, 3.46, 17.304], [-12.032, 4.834, 17.283], [-2.647, 4.831, 17.289], [-5.784, 4.83, 17.298], [-8.91, 4.832, 17.291], [-10.47, 6.206, 17.296], [-1.084, 6.207, 17.292], [-4.219, 6.2, 17.296], [-7.344, 6.201, 17.299], [-12.032, 1.441, 18.729], [-2.653, 1.439, 18.742], [-5.783, 1.442, 18.746], [-8.906, 1.441, 18.752], [-12.032, 4.836, 19.356], [-2.652, 4.837, 19.346], [-5.78, 4.835, 19.368], [-8.91, 4.834, 19.362], [-10.472, 4.835, 20.786], [-1.076, 4.833, 20.776], [-4.223, 4.839, 20.774], [-7.347, 4.833, 20.789], [-10.471, 0.068, 20.803], [-1.078, 0.067, 20.791], [-4.22, 0.072, 20.793], [-7.343, 0.066, 20.81], [-12.032, 1.446, 20.797], [-2.653, 1.447, 20.796], [-5.782, 1.448, 20.81], [-8.908, 1.445, 20.82], [-10.471, 2.823, 20.802], [-1.086, 2.823, 20.783], [-4.222, 2.825, 20.789], [-7.347, 2.824, 20.805], [-12.035, 4.832, 22.237], [-2.654, 4.833, 22.16], [-5.774, 4.843, 22.233], [-8.914, 4.823, 22.23], [-12.036, 1.442, 22.857], [-2.65, 1.45, 22.849], [-5.782, 1.454, 22.871], [-8.908, 1.454, 22.88]]}}, {"contact_face": "(100)", "contact_strains_percent": [6.2, 2.0], "area_angstrom2": 113.1, "formula": "Cd48N35S58Ti84", "electron_barrier_eV": -0.14, "hole_barrier_eV": 2.3, "interface_energy_J_per_m2": 0.26, "k_mesh": [4, 2, 1], "largest_force_eV_per_angstrom": 0.078, "relaxation_settled": true, "thickest_mixed_layer_angstrom": 0.0, "contact_atoms": 119, "contact_atoms_over_3.6_angstrom_from_the_semiconductors": 77, "structure_from_the_learned_potential": {"lattice_angstrom": [[4.17, 6.778, 0.0], [-12.511, 6.778, 0.0], [-7.674, 0.17, 36.122]], "species": ["Ti", "Ti", "Ti", "Ti", "Ti", "Ti", "Ti", "Ti", "Ti", "Ti", "Ti", "Ti", "Ti", "Ti", "N", "N", "N", "N", "N", "N", "N", "Ti", "Ti", "Ti", "Ti", "Ti", "Ti", "Ti", "Ti", "Ti", "Ti", "Ti", "Ti", "Ti", "Ti", "S", "S", "S", "S", "S", "S", "S", "S", "S", "Cd", "Cd", "Cd", "Cd", "Cd", "Cd", "Cd", "Cd", "S", "S", "S", "S", "Cd", "S", "Cd", "S", "Cd", "S", "Cd", "S", "Cd", "S", "Cd", "S", "Cd", "S", "Cd", "S", "Cd", "S", "Cd", "S", "Cd", "S", "Cd", "S", "Cd", "S", "Cd", "S", "Cd", "S", "Cd", "S", "Cd", "S", "Cd", "S", "Cd", "S", "Cd", "S", "Cd", "S", "Cd", "S", "Cd", "S", "Cd", "S", "Cd", "S", "Cd", "S", "Cd", "S", "Cd", "S", "Cd", "S", "Cd", "S", "Cd", "S", "Cd", "S", "S", "S", "S", "S", "Cd", "Cd", "Cd", "Cd", "Cd", "Cd", "Cd", "Cd", "S", "S", "S", "S", "S", "S", "S", "S", "S", "Ti", "Ti", "Ti", "Ti", "Ti", "Ti", "Ti", "Ti", "Ti", "Ti", "Ti", "Ti", "Ti", "Ti", "N", "N", "N", "N", "N", "N", "N", "Ti", "Ti", "Ti", "Ti", "Ti", "Ti", "Ti", "Ti", "Ti", "Ti", "Ti", "Ti", "Ti", "Ti", "N", "N", "N", "N", "N", "N", "N", "Ti", "Ti", "Ti", "Ti", "Ti", "Ti", "Ti", "Ti", "Ti", "Ti", "Ti", "Ti", "Ti", "Ti", "N", "N", "N", "N", "N", "N", "N", "Ti", "Ti", "Ti", "Ti", "Ti", "Ti", "Ti", "Ti", "Ti", "Ti", "Ti", "Ti", "Ti", "Ti", "N", "N", "N", "N", "N", "N", "N"], "cartesian_positions_angstrom": [[-4.069, 5.291, -14.664], [-7.033, 4.307, -14.652], [-5.851, 10.11, -14.649], [-1.099, 6.282, -14.626], [-8.838, 9.14, -14.622], [1.888, 7.248, -14.604], [0.687, 1.44, -14.601], [1.25, 4.352, -14.535], [-1.708, 3.382, -14.507], [-8.227, 12.057, -14.497], [-0.509, 9.163, -14.483], [-9.405, 6.216, -14.445], [-3.466, 8.172, -14.422], [-6.431, 7.194, -14.402], [-3.487, 3.743, -13.402], [-0.537, 4.722, -13.391], [2.456, 5.675, -13.397], [-11.246, 6.621, -13.386], [-2.282, 9.562, -13.362], [-5.283, 8.601, -13.347], [-8.26, 7.599, -13.35], [-9.588, 10.753, -12.422], [-5.188, 4.08, -12.302], [-4.048, 9.92, -12.306], [-7.054, 8.951, -12.3], [-2.311, 5.025, -12.26], [0.017, 3.087, -12.264], [-10.079, 7.817, -12.252], [-2.939, 2.102, -12.213], [-6.467, 11.809, -12.208], [0.691, 5.919, -12.202], [3.704, 6.808, -12.14], [-1.738, 8.006, -12.064], [-7.705, 6.115, -12.057], [-4.742, 7.099, -12.017], [-8.267, 11.493, -10.677], [-4.077, 5.38, -10.614], [-4.616, 2.49, -10.594], [0.76, 1.598, -10.578], [-1.088, 6.201, -10.554], [1.966, 7.218, -10.54], [-9.488, 6.299, -10.509], [-3.52, 8.478, -10.489], [-6.576, 7.508, -10.436], [-6.825, 4.306, -9.995], [1.406, 4.216, -9.995], [-5.816, 10.178, -9.967], [-1.849, 3.354, -9.961], [-2.005, 6.586, -7.995], [-10.352, 6.619, -7.968], [2.07, 6.897, -7.855], [-6.254, 6.973, -7.788], [-6.189, 10.847, -7.637], [-2.045, 4.052, -7.621], [2.023, 4.333, -7.632], [-6.305, 4.416, -7.609], [-4.248, 3.351, -6.602], [-0.053, 7.598, -6.687], [0.064, 3.217, -6.496], [0.086, 0.709, -6.733], [-4.074, 10.028, -6.508], [-4.042, 7.521, -6.722], [-8.388, 10.156, -6.598], [-8.408, 7.626, -6.654], [0.0, 6.781, -4.214], [0.0, 4.226, -4.214], [0.0, 0.003, -4.214], [-8.341, 11.004, -4.214], [-4.17, 6.781, -4.214], [-4.17, 4.226, -4.214], [-8.341, 6.781, -4.214], [-4.17, 11.004, -4.214], [-2.085, 3.392, -3.01], [2.085, 7.615, -3.01], [2.085, 3.392, -3.01], [-10.426, 7.615, -3.01], [-6.256, 3.392, -3.01], [-2.085, 7.615, -3.01], [-6.256, 10.169, -3.01], [-6.256, 7.615, -3.01], [2.085, 6.781, -0.602], [2.085, 4.226, -0.602], [-10.426, 6.781, -0.602], [-6.256, 11.004, -0.602], [-2.085, 6.781, -0.602], [-2.085, 4.226, -0.602], [-6.256, 6.781, -0.602], [-6.256, 4.226, -0.602], [0.0, 3.392, 0.602], [0.0, 0.837, 0.602], [-8.341, 10.169, 0.602], [-8.341, 7.615, 0.602], [-4.17, 3.392, 0.602], [0.0, 7.615, 0.602], [-4.17, 10.169, 0.602], [-4.17, 7.615, 0.602], [0.0, 0.003, 3.01], [-8.341, 11.004, 3.01], [-8.341, 6.781, 3.01], [-4.17, 11.004, 3.01], [0.0, 6.781, 3.01], [0.0, 4.226, 3.01], [-4.17, 6.781, 3.01], [-4.17, 4.226, 3.01], [2.085, 3.392, 4.214], [-10.426, 7.615, 4.214], [-6.256, 10.169, 4.214], [-6.256, 7.615, 4.214], [-2.085, 3.392, 4.214], [2.085, 7.615, 4.214], [-6.256, 3.392, 4.214], [-2.085, 7.615, 4.214], [-10.35, 6.639, 6.563], [-6.249, 10.884, 6.732], [-6.372, 6.755, 6.524], [-6.311, 4.227, 6.669], [1.973, 6.692, 6.592], [2.11, 4.166, 6.684], [-2.018, 6.675, 6.523], [-1.979, 4.174, 6.71], [-0.071, 7.858, 7.561], [-4.176, 7.513, 7.568], [-0.012, 0.706, 7.577], [-8.351, 7.542, 7.859], [-4.161, 10.043, 7.88], [0.08, 3.235, 7.877], [-4.153, 3.636, 7.849], [-8.339, 10.108, 7.988], [-7.316, 6.386, 9.877], [-0.818, 7.895, 9.901], [-4.044, 7.046, 9.949], [-0.044, 0.217, 9.955], [-8.719, 10.926, 10.468], [0.822, 2.949, 10.455], [-4.666, 4.208, 10.499], [-3.463, 9.987, 10.509], [-1.674, 5.296, 10.528], [-2.256, 2.207, 10.542], [-6.418, 8.917, 10.579], [1.323, 6.102, 10.6], [-9.977, 5.668, 10.621], [1.983, 4.37, 11.988], [-0.998, 3.484, 12.012], [-5.238, 10.432, 12.122], [-6.432, 4.609, 12.121], [-3.962, 2.561, 12.152], [-7.586, 12.216, 12.174], [-2.753, 8.374, 12.182], [-3.426, 5.511, 12.204], [-8.145, 9.425, 12.218], [-5.77, 7.386, 12.236], [-0.43, 6.432, 12.257], [2.468, 7.406, 12.256], [-11.223, 8.308, 12.27], [-8.688, 6.482, 12.381], [-9.972, 9.647, 13.308], [-0.44, 1.924, 13.318], [-6.983, 10.629, 13.356], [-2.215, 6.754, 13.351], [-5.194, 5.768, 13.358], [-8.169, 4.802, 13.364], [0.761, 7.723, 13.369], [0.731, 3.305, 14.382], [-8.828, 11.035, 14.412], [-2.22, 2.318, 14.436], [-5.832, 11.978, 14.464], [-1.031, 8.091, 14.46], [-4.01, 7.114, 14.468], [-6.976, 6.132, 14.496], [-3.421, 10.004, 14.554], [-6.402, 9.042, 14.571], [-4.614, 4.204, 14.576], [-9.391, 8.11, 14.588], [-1.64, 5.201, 14.606], [0.131, 0.373, 14.614], [1.335, 6.185, 14.637], [-1.633, 9.68, 15.684], [3.133, 5.817, 15.698], [-2.825, 3.875, 15.687], [-4.611, 8.719, 15.684], [-10.576, 6.792, 15.704], [0.154, 4.842, 15.688], [-7.588, 7.752, 15.704], [-8.774, 6.44, 16.812], [-3.998, 2.543, 16.798], [-5.784, 7.404, 16.814], [-7.585, 12.238, 16.796], [-1.016, 3.509, 16.784], [-2.81, 8.359, 16.803], [1.954, 4.478, 16.783], [-6.382, 4.491, 16.928], [2.55, 7.387, 16.959], [-3.404, 5.455, 16.938], [-5.19, 10.31, 16.927], [-11.153, 8.361, 16.953], [-0.424, 6.417, 16.953], [-8.169, 9.337, 16.941], [-8.182, 4.848, 18.04], [0.75, 7.747, 18.056], [-5.207, 5.809, 18.048], [-6.988, 10.661, 18.037], [-0.437, 1.944, 18.047], [-2.229, 6.776, 18.052], [-9.966, 9.693, 18.039], [-7.008, 6.168, 19.156], [-2.234, 2.303, 19.137], [-4.027, 7.125, 19.158], [-5.813, 11.989, 19.146], [0.748, 3.28, 19.133], [-1.052, 8.1, 19.147], [-8.789, 11.027, 19.136], [-3.435, 10.027, 19.268], [1.344, 6.182, 19.31], [-4.617, 4.216, 19.272], [-6.408, 9.076, 19.282], [0.145, 0.383, 19.31], [-1.634, 5.196, 19.289], [-9.389, 8.121, 19.296], [-1.639, 9.685, 20.378], [3.136, 5.83, 20.401], [-2.824, 3.868, 20.379], [-4.61, 8.721, 20.395], [-10.566, 6.802, 20.4], [0.165, 4.844, 20.389], [-7.584, 7.762, 20.397]]}, "structure_relaxed_in_r2scan": {"lattice_angstrom": [[4.17, 6.778, 0.0], [-12.511, 6.778, 0.0], [-7.672, 0.196, 36.258]], "species": ["Ti", "Ti", "Ti", "Ti", "Ti", "Ti", "Ti", "Ti", "Ti", "Ti", "Ti", "Ti", "Ti", "Ti", "N", "N", "N", "N", "N", "N", "N", "Ti", "Ti", "Ti", "Ti", "Ti", "Ti", "Ti", "Ti", "Ti", "Ti", "Ti", "Ti", "Ti", "Ti", "S", "S", "S", "S", "S", "S", "S", "S", "S", "Cd", "Cd", "Cd", "Cd", "Cd", "Cd", "Cd", "Cd", "S", "S", "S", "S", "Cd", "S", "Cd", "S", "Cd", "S", "Cd", "S", "Cd", "S", "Cd", "S", "Cd", "S", "Cd", "S", "Cd", "S", "Cd", "S", "Cd", "S", "Cd", "S", "Cd", "S", "Cd", "S", "Cd", "S", "Cd", "S", "Cd", "S", "Cd", "S", "Cd", "S", "Cd", "S", "Cd", "S", "Cd", "S", "Cd", "S", "Cd", "S", "Cd", "S", "Cd", "S", "Cd", "S", "Cd", "S", "Cd", "S", "Cd", "S", "Cd", "S", "Cd", "S", "S", "S", "S", "S", "Cd", "Cd", "Cd", "Cd", "Cd", "Cd", "Cd", "Cd", "S", "S", "S", "S", "S", "S", "S", "S", "S", "Ti", "Ti", "Ti", "Ti", "Ti", "Ti", "Ti", "Ti", "Ti", "Ti", "Ti", "Ti", "Ti", "Ti", "N", "N", "N", "N", "N", "N", "N", "Ti", "Ti", "Ti", "Ti", "Ti", "Ti", "Ti", "Ti", "Ti", "Ti", "Ti", "Ti", "Ti", "Ti", "N", "N", "N", "N", "N", "N", "N", "Ti", "Ti", "Ti", "Ti", "Ti", "Ti", "Ti", "Ti", "Ti", "Ti", "Ti", "Ti", "Ti", "Ti", "N", "N", "N", "N", "N", "N", "N", "Ti", "Ti", "Ti", "Ti", "Ti", "Ti", "Ti", "Ti", "Ti", "Ti", "Ti", "Ti", "Ti", "Ti", "N", "N", "N", "N", "N", "N", "N"], "cartesian_positions_angstrom": [[-4.042, 5.184, -14.763], [-7.011, 4.196, -14.751], [-5.832, 10.019, -14.738], [-1.076, 6.172, -14.73], [-8.819, 9.064, -14.715], [1.915, 7.16, -14.694], [0.716, 1.343, -14.692], [1.294, 4.261, -14.483], [-1.681, 3.288, -14.448], [-8.201, 11.961, -14.459], [-0.468, 9.034, -14.409], [-9.374, 6.116, -14.398], [-3.435, 8.05, -14.347], [-6.413, 7.079, -14.342], [-3.481, 3.728, -13.404], [-0.532, 4.699, -13.385], [2.456, 5.651, -13.395], [-11.238, 6.586, -13.389], [-2.279, 9.546, -13.36], [-5.304, 8.58, -13.33], [-8.256, 7.559, -13.348], [-9.589, 10.754, -12.391], [-5.203, 4.126, -12.351], [-4.069, 9.96, -12.348], [-7.113, 8.972, -12.327], [-2.33, 5.094, -12.318], [0.041, 3.077, -12.26], [-10.074, 7.835, -12.275], [-2.922, 2.145, -12.189], [-6.477, 11.799, -12.197], [0.659, 5.965, -12.253], [3.706, 6.794, -12.19], [-1.761, 8.082, -12.026], [-7.735, 6.111, -12.025], [-4.788, 7.151, -11.976], [-8.26, 11.486, -10.65], [-4.081, 5.405, -10.632], [-4.61, 2.554, -10.569], [0.768, 1.565, -10.59], [-1.113, 6.262, -10.566], [1.967, 7.246, -10.554], [-9.52, 6.309, -10.488], [-3.562, 8.533, -10.46], [-6.634, 7.549, -10.391], [-6.787, 4.319, -9.985], [1.367, 4.262, -10.0], [-5.783, 10.177, -9.951], [-1.828, 3.474, -9.973], [-2.008, 6.652, -8.056], [-10.392, 6.677, -8.028], [2.074, 6.94, -7.903], [-6.264, 7.038, -7.779], [-6.2, 10.89, -7.611], [-2.046, 4.119, -7.596], [2.018, 4.376, -7.619], [-6.302, 4.477, -7.566], [-4.246, 3.369, -6.628], [-0.055, 7.615, -6.685], [0.06, 3.253, -6.518], [0.072, 0.741, -6.71], [-4.082, 10.065, -6.528], [-4.033, 7.551, -6.706], [-8.397, 10.165, -6.619], [-8.441, 7.638, -6.64], [0.0, 6.781, -4.214], [0.0, 4.226, -4.214], [0.0, 0.003, -4.214], [-8.341, 11.004, -4.214], [-4.17, 6.781, -4.214], [-4.17, 4.226, -4.214], [-8.341, 6.781, -4.214], [-4.17, 11.004, -4.214], [-2.085, 3.392, -3.01], [2.085, 7.615, -3.01], [2.085, 3.392, -3.01], [-10.426, 7.615, -3.01], [-6.256, 3.392, -3.01], [-2.085, 7.615, -3.01], [-6.256, 10.169, -3.01], [-6.256, 7.615, -3.01], [2.085, 6.781, -0.602], [2.085, 4.226, -0.602], [-10.426, 6.781, -0.602], [-6.256, 11.004, -0.602], [-2.085, 6.781, -0.602], [-2.085, 4.226, -0.602], [-6.256, 6.781, -0.602], [-6.256, 4.226, -0.602], [0.0, 3.392, 0.602], [0.0, 0.837, 0.602], [-8.341, 10.169, 0.602], [-8.341, 7.615, 0.602], [-4.17, 3.392, 0.602], [0.0, 7.615, 0.602], [-4.17, 10.169, 0.602], [-4.17, 7.615, 0.602], [0.0, 0.003, 3.01], [-8.341, 11.004, 3.01], [-8.341, 6.781, 3.01], [-4.17, 11.004, 3.01], [0.0, 6.781, 3.01], [0.0, 4.226, 3.01], [-4.17, 6.781, 3.01], [-4.17, 4.226, 3.01], [2.085, 3.392, 4.214], [-10.426, 7.615, 4.214], [-6.256, 10.169, 4.214], [-6.256, 7.615, 4.214], [-2.085, 3.392, 4.214], [2.085, 7.615, 4.214], [-6.256, 3.392, 4.214], [-2.085, 7.615, 4.214], [-10.338, 6.634, 6.574], [-6.228, 10.88, 6.706], [-6.347, 6.741, 6.526], [-6.302, 4.216, 6.666], [1.97, 6.687, 6.605], [2.113, 4.159, 6.67], [-2.033, 6.678, 6.529], [-1.986, 4.174, 6.698], [-0.074, 7.853, 7.528], [-4.172, 7.519, 7.569], [-0.007, 0.721, 7.519], [-8.333, 7.541, 7.813], [-4.157, 10.055, 7.934], [0.08, 3.245, 7.89], [-4.144, 3.626, 7.902], [-8.316, 10.103, 7.986], [-7.28, 6.373, 9.852], [-0.834, 7.776, 9.894], [-4.079, 6.987, 9.97], [-0.061, 0.225, 9.927], [-8.692, 10.902, 10.424], [0.881, 2.898, 10.406], [-4.636, 4.144, 10.488], [-3.456, 9.979, 10.503], [-1.653, 5.207, 10.538], [-2.237, 2.123, 10.505], [-6.41, 8.943, 10.572], [1.324, 6.059, 10.604], [-9.964, 5.65, 10.571], [2.017, 4.317, 11.956], [-0.96, 3.396, 11.969], [-5.228, 10.415, 12.168], [-6.403, 4.572, 12.138], [-3.967, 2.5, 12.112], [-7.551, 12.209, 12.135], [-2.774, 8.368, 12.169], [-3.387, 5.455, 12.239], [-8.136, 9.399, 12.224], [-5.804, 7.378, 12.218], [-0.415, 6.351, 12.288], [2.483, 7.347, 12.286], [-11.19, 8.272, 12.289], [-8.678, 6.462, 12.329], [-9.962, 9.654, 13.298], [-0.438, 1.922, 13.301], [-6.986, 10.651, 13.342], [-2.223, 6.762, 13.333], [-5.188, 5.776, 13.334], [-8.167, 4.818, 13.353], [0.752, 7.724, 13.357], [0.706, 3.397, 14.303], [-8.852, 11.12, 14.338], [-2.26, 2.42, 14.346], [-5.851, 12.054, 14.412], [-1.068, 8.174, 14.378], [-4.05, 7.192, 14.394], [-7.017, 6.21, 14.433], [-3.447, 10.078, 14.631], [-6.432, 9.126, 14.654], [-4.639, 4.285, 14.654], [-9.406, 8.166, 14.663], [-1.669, 5.296, 14.697], [0.11, 0.451, 14.691], [1.301, 6.273, 14.718], [-1.628, 9.681, 15.71], [3.13, 5.826, 15.722], [-2.822, 3.882, 15.715], [-4.606, 8.715, 15.712], [-10.573, 6.799, 15.73], [0.154, 4.85, 15.715], [-7.586, 7.758, 15.73], [-8.746, 6.374, 16.775], [-3.969, 2.478, 16.75], [-5.759, 7.336, 16.773], [-7.562, 12.171, 16.751], [-0.987, 3.443, 16.73], [-2.78, 8.294, 16.761], [1.978, 4.412, 16.733], [-6.357, 4.422, 17.056], [2.585, 7.31, 17.098], [-3.372, 5.384, 17.069], [-5.162, 10.232, 17.059], [-11.12, 8.283, 17.091], [-0.395, 6.348, 17.087], [-8.142, 9.264, 17.074], [-8.184, 4.854, 18.096], [0.753, 7.748, 18.112], [-5.205, 5.815, 18.104], [-6.99, 10.665, 18.095], [-0.438, 1.949, 18.104], [-2.226, 6.78, 18.111], [-9.97, 9.699, 18.098], [-7.033, 6.247, 19.143], [-2.267, 2.384, 19.12], [-4.054, 7.213, 19.145], [-5.844, 12.066, 19.132], [0.712, 3.36, 19.109], [-1.079, 8.182, 19.137], [-8.822, 11.113, 19.116], [-3.457, 10.109, 19.433], [1.321, 6.258, 19.48], [-4.646, 4.296, 19.43], [-6.436, 9.153, 19.45], [0.118, 0.461, 19.484], [-1.661, 5.27, 19.451], [-9.423, 8.201, 19.472], [-1.635, 9.688, 20.478], [3.14, 5.822, 20.496], [-2.819, 3.863, 20.474], [-4.608, 8.732, 20.492], [-10.566, 6.799, 20.494], [0.168, 4.834, 20.485], [-7.581, 7.759, 20.494]]}}], "notes_on_the_results": {"notes": ["in cells 1 and 2 the two interfaces together are rich in the semiconductor's anions, as the search could choose among a face's endings and add atoms; a real contact with fewer to draw on could have another barrier", "at electron barriers under 0.18 eV the Fermi level is inside r²SCAN's own conduction band, whose electrons may hold the barrier up", "a negative interface energy may mean that the two crystals gain by reacting, or may come from where a free chemical potential was put in its range. The barrier is that of the arrangements found, and another search could give a different one", "the search could add or remove atoms at the chemical potentials given, as if from a reservoir, and the interface energy includes what that gained; had the two crystals been their only source, with pure elements left over, the same cells would give 1.39 J/m², or less if those elements reacted in turn", "the calculated gap is 0.2 to 0.4 eV narrower than the measured one"]}, "run_times": ["structure search with the learned potential PET-MAD, 4 runs (179 to 225 atoms): 1,223 to 1,668 s each on 16 vCPUs (AMD EPYC).", "r²SCAN relaxation in our DFT code (179 atoms): 429 s on 16 vCPUs (AMD EPYC).", "r²SCAN single point in our DFT code (179 atoms): 672 s on 16 vCPUs (AMD EPYC).", "r²SCAN relaxation in our DFT code (225 atoms): 909 s on 60 vCPUs (AMD EPYC).", "r²SCAN single point in our DFT code (225 atoms): 233 s on 60 vCPUs (AMD EPYC)."]}